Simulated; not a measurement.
{"formula": "Ru2MnSn", "space_group": "Fm-3m", "property": "surface energy and work function", "of": {"face": "(1 0 0)", "terminations": ["MnSn, with 2 Ru at 1.55 Å beneath it as cut", "2 Ru, with MnSn at 1.55 Å beneath it as cut"]}, "method": {"name": "r²SCAN on a slab", "program": "dft", "known_error": "In our r²SCAN tests on four faces of Fe and Ni, work functions were 0.25 to 1.0 eV too low, and Fe's mean surface energy matched measurement; other magnets' are untested."}, "notes": ["Those differ slightly, which adds to the error of any difference between the runs, and can by itself fail a check.", "The slab was started in the crystal's magnetic order, and no other was tried at the face.", "The surface stress is rough: in our test on one face of a metal, it went from 0.8 to 1.9 N/m with the mesh and the thickness.", "The moments are sizes, for each element's outermost atoms, however deep those lie. Each is within a sphere whose radius is about 0.4 of its atom's shortest bond, so a change in that bond at the face changes the value by that alone.", "The cut breaks 20.8 Ru–Mn (2.68 to 2.69 Å), 20.8 Ru–Sn (2.68 to 2.70 Å), 10.4 Mn–Sn (3.10 Å) and 10.4 Ru–Ru (3.09 to 3.11 Å) bonds per nm², for the two new faces together.", "The slab's two sides differ, so its energy and stress are their means, and any pair of numbers is in the order of the terminations.", "The slab is bare and stoichiometric. A learned potential (PET-OMat) chose its cut and starting positions, from which r²SCAN relaxed it, with its middle held. A reconstruction may have been missed, and no other thickness was tried.", "The values leave out spin–orbit coupling.", "The remaining notes are on the crystal's structure and ground state.", "r²SCAN can give a metal moments that are too large, or that the real one lacks, and can choose the wrong order."], "structure": {"cell": {"a": 6.206}, "sites": [["Ru", "8c", 0.25, 0.25, 0.25], ["Mn", "4a", 0, 0, 0], ["Sn", "4b", 0.5, 0.5, 0.5]], "relaxed_in": "r²SCAN", "starting_structure": "a calculated one from the Materials Cloud three-dimensional crystals database, as copied in the data set Massive Atomic Diversity", "slab": {"atoms": 32, "thickness_A": 12.4, "surface_cell": {"a": 4.39, "b": 8.77, "gamma": 90.0}}}, "values": {"mean_surface_energy_J_per_m2": 2.47, "work_function_eV": [3.59, 3.99], "mean_tensile_surface_stress_averaged_over_directions_N_per_m": 1.3, "outer_atoms_move_out_from_slab_middle_A": [{"Mn": -0.08, "Sn": 0.02}, {"Ru": -0.17}], "moment_within_spheres_of_topmost_atoms_μB": [{"Mn": 4.03}, {"Mn": 3.38}], "their_moment_within_spheres_in_the_crystal_μB": [{"Mn": 3.63}, {"Mn": 3.63}]}, "ground_state": {"method": "r²SCAN", "program": "dft", "energy_above_hull_meV_per_atom": 0, "magnetic_order": "antiferromagnetic"}, "notes_on_the_results": {"notes": ["Another cut of this face gives 2.45 J/m²."]}, "run_times": {"this_property": ["The learned potential PET-OMat, first guess at the structure, which DFT may not use (8 atoms): 14 s on 4 vCPUs (AMD EPYC).", "The learned potential PET-OMat, screening and relaxations of candidate slabs, 3 runs (at most 96 atoms): from 32 s (1 face) to 80 s (8 faces) on 16 vCPUs, summing to 2.4 min.", "r²SCAN relaxation in a fixed cell, 5 runs (spin-polarised, cell with vacuum): from 49 s (16 atoms, 81 k-points, 4 steps) to 4.9 min (32 atoms, 45 k-points, 7 steps) on 16 vCPUs (AMD EPYC), summing to 12 min.", "r²SCAN single point, 8 runs (spin-polarised): from 26 s (8 atoms, 1,690 k-points) to 4.0 min (32 atoms, 91 k-points, cell with vacuum) on 16 vCPUs (AMD EPYC), summing to 17 min.", "r²SCAN single point, 2 runs (spin-polarised, cell with vacuum): 2.1 min (16 atoms, 169 k-points) and 15 min (32 atoms, 104 k-points) on 16 vCPUs (AMD EPYC).", "r²SCAN relaxation in a fixed cell (32 atoms, 45 k-points, spin-polarised, cell with vacuum, 6 steps): 24 min on 16 vCPUs (AMD EPYC).", "Together these used 19 vCPU-hours.", "These runs were for 6 cuts of its faces together."]}}